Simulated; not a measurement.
{"formula": "SnSe", "space_group": "Cmcm", "property": "Bader charges", "method": {"name": "r²SCAN+rVV10, with Bader's analysis of the density", "program": "our DFT code", "known_error": "In our tests on over 100 crystals, our DFT code's and VASP's mean charges of an element differed by 0.01 e in the median, and by about 0.3 e at most, in perchlorates, where our DFT code's match a calculation with all the electrons."}, "notes": ["A Bader charge is not an oxidation state: in a salt it's usually smaller, and in an alloy it also counts how the atoms share the space.", "Our own script averages the atoms' charges, and gives any maximum of the density on a bond between two like atoms of a non-metal or metalloid to those atoms.", "The values leave out spin–orbit coupling.", "The remaining notes are on the crystal's structure and ground state.", "A real form can lie above another if it is made at high pressure or temperature. DFT can also misrank two forms, as r²SCAN puts rutile above anatase, and hcp Co above bcc."], "caution": "The crystal's structure or ground state is in some doubt; see the notes after the results.", "structure": {"cell": {"a": 4.249, "b": 11.787, "c": 4.224}, "sites": [["Sn", "4c", 0, 0.1252, 0.25], ["Se", "4c", 0, 0.3547, 0.25]], "relaxed_in": "r²SCAN+rVV10", "starting_structure": "a measured one from the Crystallography Open Database"}, "values": {"mean_charges_e": {"Sn": 0.91, "Se": -0.91}, "mean_basin_volumes_Å3": {"Sn": 23.4, "Se": 29.5}}, "ground_state": {"method": "r²SCAN+rVV10", "program": "our DFT code", "energy_above_hull_meV_per_atom": 20, "magnetic_order": "none"}, "notes_on_the_results": {"notes": ["The remaining notes are on the crystal's structure and ground state.", "The crystal lies 20 meV per atom above another structure of this formula, one from the Materials Project in space group Pnma.", "In r²SCAN+rVV10, a gap as narrow as this crystal's is often half the real one, or less."]}, "run_times": {"this_property": ["Our DFT code, r²SCAN+rVV10 single point with Bader charges (4 atoms, 420 k-points): 11 s on 4 vCPUs (AMD EPYC)."]}}